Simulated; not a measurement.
{"material": "A free film of monoclinic (P2₁/c) ZrO2 with (111) faces, 5 layers of cations thick, at +3% biaxial strain, bare", "series": ["A free film of monoclinic (P2₁/c) ZrO2 with (111) faces, 5 layers of cations thick, bare. What changes is the strain.", "A free film of a compound in the phase monoclinic (P2₁/c) with (111) faces, 5 layers of cations thick, at +3% biaxial strain, bare. What changes is the compound.", "A free film of ZrO2 with faces that come from the fluorite cube's {111}, 5 layers of cations thick, at +3% biaxial strain, bare. What changes is the phase and its face."], "method": "Plane-wave PAW DFT in VASP 6.6.1, with static nuclei and a 600 eV cutoff, on a neutral periodic film of Zr20O40 with 14 Å of vacuum and a dipole correction. It was cut from the crystal's r²SCAN+rVV10 structure (indexed on a cell of 5.130, 5.234 and 5.291 Å at 90.0°, 99.1° and 90.0°), with a face of 7.548 × 7.666 Å at 115.0°. Energies are on a 1×2 k-mesh that is shifted off Γ. Levels are on a 2×2 one with Γ, which can miss a band's edge, and so are HSE06's energies, as differences from r²SCAN+rVV10's. One-shot HSE06 is HSE06's energy and levels on r²SCAN+rVV10's orbitals, without self-consistency. There is no vibrational energy, substrate or electrode. The learned potential PET-MAD, with an electrostatic term of ours, relaxed 287 arrangements of a face on 1 cut between the layers of cations, with the inside held, and then 15 whole films. It also relaxed 3 starts made from the forms that like films take at another thickness or strain, in a smaller cell or in a like compound. With steps from PET-MAD, r²SCAN+rVV10 relaxed 1 structure. No larger cell was searched, and no other phase unless this film or a like one fell into it. Every atom was free, with no symmetry. The other functionals' values are single points on that structure and on its crystal's. By our own marks, a film keeps its phase if at most a twentieth of its middle layers' bonds break, as few are new, and as vectors they lie within 0.42 Å of the crystal's on average. A bond that moves by over 1.2 Å counts as broken.", "known_errors": ["r²SCAN+rVV10's bare surface energies, as means over Wulff shapes, against 17 measured on oxides, nearly all by calorimetry on powders: 28% off on average (our mark is 25%), and 7 are too large in size; the changes between them are 79% off (mark 50%), and 37 of 49 go the right way. This missed our marks. The measurements disagree too: monoclinic ZrO2 has 3.45 J/m² by its heat of solution (Radha et al., 2009), and 1.93 by that of adsorbing water (Drazin and Castro, 2015).", "r²SCAN+rVV10's shifts of the outer atoms, against 18 from diffraction on TiO2, Al2O3, MgO and ZnO: 64% off on average (our mark is 40%), and 12 are too large in size; 16 of 18 have the right sign. This missed our marks.", "The crystals' ionisation energies in HSE06, one-shot or self-consistent, against 9 from photoemission on oxides and GaN: 7% off on average (our mark is 10%), and 3 are too large in size; the changes between them are 71% off (mark 50%), and 24 of 27 go the right way. This missed our marks.", "A search with twice the effort, from another seed, found a lower form, by over 0.02 J/m², in 0 of 40 bare films that keep their phase. The largest gain was 0.00 J/m², or 0% of their mean surface energy.", "The records give the forms so found, but a film with no such start may have missed as much.", "In PBEsol, Quantum ESPRESSO's energies for each area differ from VASP's by 1.1% on average, in 82 of our bare films.", "On average over the 319 of our bare ZrO2 films that had both, one-shot HSE06 differs from self-consistent HSE06 by 0.2% in the energy for each area, +0.05 eV (+0.6%) in the ionisation energy and +0.12 eV (+2.4%) in the gap."], "thickness_at_the_crystal's_density_nm": 1.38, "r²SCAN+rVV10_phase": "Of the 56 bonds that its middle has as cut, it has broken 0, and it has made 0 new. As vectors they lie 0.04 Å from the crystal's. The coordination there is 6.6. So it keeps its phase.", "energies": {"about": "The film's energy over that of its crystal under the same strain, for the area of its two faces, so it's their mean.", "surface_energy_J_per_m2": {"r²SCAN+rVV10": 1.642, "r²SCAN": 1.431, "PBEsol": 1.363, "LDA": 1.591, "one-shot HSE06": 1.335, "spread_as_percent_of_the_main_value": 19}, "the_compound's_usual_phase": "monoclinic (P2₁/c)", "the_film's_energy_over_that_phase's_crystal_meV_per_cation": {"r²SCAN+rVV10": 593.8, "r²SCAN": 513.1, "PBEsol": 504.5, "LDA": 609.2, "one-shot HSE06": 491.3}, "its_own_crystal's_part_of_that_meV_per_cation": {"r²SCAN+rVV10": 56.5, "r²SCAN": 44.9, "PBEsol": 58.6, "LDA": 88.5, "one-shot HSE06": 54.6}}, "r²SCAN+rVV10_stress": {"about": "The film's stress beyond its crystal's, as the mean of its two faces. It's positive where a face would shrink, and x is along the cell's first axis.", "surface_stress_N_per_m": {"xx": 3.03, "yy": 1.7, "xy": -0.46}, "the_crystal's_own_GPa": {"xx": 9.82, "yy": 6.67, "xy": -0.98}}, "levels_eV": {"the_top's_vacuum_over_the_bottom's": {"r²SCAN+rVV10": 0.0, "r²SCAN": 0.0, "PBEsol": 0.0, "LDA": 0.0}, "about_the_edges": "Against the vacuum beside each face. The film's own edges are its last filled and first empty levels, wherever in the film they lie. The crystal's edges are those of the bulk, placed by the mean potential at the middle layers' cations, so they leave out surface states and confinement.", "the_film's_own_edges": {"r²SCAN+rVV10": {"top": {"ionisation_energy": 7.02, "electron_affinity": 2.83}, "bottom": {"ionisation_energy": 7.02, "electron_affinity": 2.83}, "gap": 4.19}, "one-shot HSE06": {"top": {"ionisation_energy": 7.77, "electron_affinity": 2.36}, "bottom": {"ionisation_energy": 7.77, "electron_affinity": 2.36}, "gap": 5.41}}, "the_crystal's_edges": {"r²SCAN+rVV10": {"top": {"ionisation_energy": 7.02, "electron_affinity": 2.98}, "bottom": {"ionisation_energy": 7.02, "electron_affinity": 2.98}, "gap": 4.04}, "one-shot HSE06": {"top": {"ionisation_energy": 7.74, "electron_affinity": 2.53}, "bottom": {"ionisation_energy": 7.74, "electron_affinity": 2.54}, "gap": 5.21}}}, "r²SCAN+rVV10_structure": {"about": "Coordinations are Hoppe's effective ones, with their weighted bond lengths. An anion's charge is Bader's, with its hydrogens'. A face's anions are those down to 1.2 Å under its outer layer of cations.", "space_group_within_0.05_A": "P-1", "its_cut_leaves_two_like_faces": true, "the_crystal": {"coordination": 6.6, "bond_A": 2.156, "bader_charge_e": 2.67, "anions": ["4 O on 3 cations at 2.10 Å, -1.31 e", "4 O on 4 cations at 2.23 Å, -1.37 e"]}, "layers_of_cations_from_the_top": {"coordination": [5.2, 6.6, 6.6, 6.6, 5.2], "bond_A": [2.11, 2.156, 2.155, 2.156, 2.11], "bader_charge_e": [2.62, 2.67, 2.67, 2.67, 2.62]}, "spacings_between_them_A": [2.759, 2.771, 2.771, 2.759], "their_changes_from_the_crystal's_percent": [-0.4, 0.0, 0.0, -0.4], "each_face's_anions_and_any_foreign_ones_inside": {"top": ["3 O on 2 cations at 2.04 Å, -1.29 e", "3 O on 3 cations at 2.15 Å, -1.32 e", "2 O on 4 cations at 2.25 Å, -1.35 e"], "bottom": ["3 O on 2 cations at 2.04 Å, -1.29 e", "3 O on 3 cations at 2.15 Å, -1.32 e", "2 O on 4 cations at 2.25 Å, -1.35 e"]}, "cell_A": [[7.548, 0.0, 0.0], [-3.244, 6.945, 0.0], [0.0, 0.0, 27.2]], "fractional_positions": {"O": "0.3720 0.2464 0.7427; 0.0252 0.3555 0.7322; 0.5735 0.9850 0.7317; 0.0153 0.8354 0.7258; 0.6294 0.5442 0.6851; 0.2277 0.6713 0.6836; 0.1576 0.1634 0.6667; 0.7906 0.2648 0.6616; 0.7499 0.9129 0.6430; 0.3881 0.0075 0.6352; 0.9379 0.6418 0.6269; 0.3496 0.4966 0.6206; 0.5681 0.3262 0.5823; 0.9777 0.1837 0.5769; 0.5231 0.8241 0.5693; 0.1660 0.9176 0.5605; 0.1040 0.5625 0.5420; 0.7471 0.6620 0.5345; 0.2922 0.3042 0.5228; 0.7025 0.1618 0.5183; 0.9278 0.9826 0.4817; 0.3383 0.8403 0.4772; 0.8834 0.4824 0.4655; 0.5266 0.5820 0.4580; 0.4646 0.2269 0.4395; 0.1073 0.3203 0.4307; 0.6528 0.9608 0.4231; 0.0625 0.8184 0.4177; 0.2808 0.6477 0.3794; 0.6926 0.5026 0.3731; 0.2425 0.1370 0.3648; 0.8806 0.2315 0.3570; 0.8400 0.8796 0.3384; 0.4730 0.9808 0.3333; 0.4028 0.4730 0.3164; 0.0011 0.6002 0.3149; 0.6153 0.3089 0.2742; 0.0569 0.1594 0.2683; 0.6054 0.7888 0.2678; 0.2586 0.8980 0.2573", "Zr": "0.3115 0.9970 0.7100; 0.8399 0.0728 0.7060; 0.3100 0.4251 0.6994; 0.9159 0.5535 0.6977; 0.6615 0.6450 0.6116; 0.2336 0.7166 0.6051; 0.6880 0.1164 0.5977; 0.2498 0.1806 0.5931; 0.0189 0.3048 0.5063; 0.5853 0.3769 0.5031; 0.0451 0.7676 0.4968; 0.6113 0.8397 0.4937; 0.3808 0.9640 0.4069; 0.9423 0.0280 0.4023; 0.3969 0.4279 0.3949; 0.9689 0.4993 0.3884; 0.7148 0.5910 0.3023; 0.3203 0.7191 0.3006; 0.7904 0.0715 0.2940; 0.3190 0.1474 0.2900"}}, "run_times": ["a crystal's r²SCAN+rVV10 relaxation in VASP, with steps from PET-MAD (12 atoms): 274 s on 16 vCPUs (AMD EPYC).", "a crystal's r²SCAN+rVV10 relaxation in VASP, with steps from PET-MAD (12 atoms): 880 s on 8 vCPUs (AMD EPYC).", "a search of the faces with the learned potential PET-MAD, 2 runs (60 atoms): 123 to 376 s each on 16 vCPUs (AMD EPYC, Intel Xeon).", "a film's r²SCAN+rVV10 relaxation in VASP, with steps from PET-MAD (60 atoms): 531 s on 16 vCPUs (AMD EPYC).", "relaxations with the learned potential PET-MAD (60 atoms): 39 s on 8 vCPUs (AMD EPYC).", "a film's single points in VASP, in r²SCAN+rVV10, r²SCAN, PBEsol and the LDA, with Bader's charges by critic2 (60 atoms): 1,204 s on 16 vCPUs (Intel Xeon).", "a film's one-shot HSE06 single point in VASP, after one in r²SCAN+rVV10 (60 atoms): 1,915 s on 16 vCPUs (Intel Xeon).", "a crystal's single points in VASP, in r²SCAN+rVV10, r²SCAN, PBEsol and the LDA, with Bader's charges by critic2, 2 runs (12 atoms): 193 to 274 s each on 8 vCPUs (AMD EPYC).", "a crystal's one-shot HSE06 single point in VASP, after one in r²SCAN+rVV10, 3 runs (12 atoms): 165 to 318 s each on 8 vCPUs (AMD EPYC, Intel Xeon).", "a crystal's single points in VASP, in r²SCAN+rVV10, r²SCAN, PBEsol and the LDA, with Bader's charges by critic2 (12 atoms): 179 s on 16 vCPUs (AMD EPYC)."]}